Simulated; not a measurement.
{"formula": "SrNiSb", "space_group": "P6_3/mmc", "property": "Mössbauer parameters", "of": {"nucleus": "121Sb"}, "method": {"name": "r²SCAN+rVV10", "program": "dft", "known_error": "In our tests its isomer shifts missed 16 measured ones by 0.5 mm/s on average, and its quadrupole couplings missed 83 measured ones of various elements, three of them Sb's, by 10% in the median."}, "notes": ["The parameters are for atoms at rest. Velocities are for the γ ray of 37.13 keV. The coupling is eQVzz, for the ground level's tabulated quadrupole moment Q of −543 mb (Stone, IAEA, INDC(NDS)-0833, 2021).", "The hyperfine field rests on the calculated magnetic order, leaves out its orbital and dipolar parts, and isn't given as a value. At Sb in Pd₂MnSb it was 15% too large (Phys. Rev. C 13, OSTI 7362589).", "The isomer shift is against InSb, from the density at the nucleus by a straight line that is fitted to the measured shifts of 16 sites. In our tests that line put InSb itself at +0.47 mm/s, and not at zero. How well it ranks similar crystals hasn't been tested.", "Spin–orbit coupling is left out, which can move the gradients at and beside Sb. In our tests it moved some heavy elements' by next to nothing, and Bi's in Bi₂Se₃ by over half.", "The gradients are those of the magnetic state, whose order, uneven filling of the orbitals or slight distortion can give a site a gradient or an asymmetry that the structure's symmetry forbids."], "caution": "The crystal's structure or ground state is in some doubt; see the notes after the results.", "structure": {"cell": {"a": 4.322, "c": 9.255}, "sites": [["Sr", "2a", 0, 0, 0], ["Ni", "2c", "1/3", "2/3", 0.25], ["Sb", "2d", "1/3", "2/3", 0.75]], "relaxed_in": "r²SCAN+rVV10", "starting_structure": "a calculated one from the Alexandria database"}, "values": {"sites": {"Sb": {"isomer_shift_mm_per_s": 1.83, "quadrupole_coupling_mm_per_s": 0.38, "Vzz_1e21_V_per_m2": -0.88, "asymmetry": 0, "Vzz_axis": "along c", "contact_hyperfine_field_T": null}}}, "ground_state": {"method": "r²SCAN+rVV10", "program": "dft", "energy_above_hull_meV_per_atom": 71, "magnetic_order": "ferromagnetic", "kind_of_order_is_decided_in_this_method": false}, "notes_on_the_results": {"notes": ["At Sb the calculation gives a contact hyperfine field of +3.2 T, counted as positive along the crystal's net spin moment.", "By Löwdin's projections, Sb's valence shell holds 1.48 s and 3.90 p electrons, of which the p orbital along the axis of Vzz holds 1.37 electrons, and the two across it 1.27 each on average. These counts move charge from anions to cations, so they compare only between sites with like neighbours, and to about 0.03 electron. In our tests an imbalance of under 0.2 electron followed the gradient poorly. In a few test crystals an s electron was worth about −19 mm/s of shift, and a p electron +1.", "The remaining notes are on the crystal's structure and ground state.", "The magnetic order is undecided, since a rougher run with opposed spins, which are slight within the atomic spheres, ended near or below parallel spins and wasn't followed up. DFT often gives a metal weak moments that the real one lacks, so this one's may not be real."]}, "run_times": {"this_property": ["r²SCAN+rVV10 single point with electric field gradients, 2 runs (6 atoms, spin-polarised): 28 s (1,575 k-points) and 51 s (3,249 k-points) on 16 vCPUs (AMD EPYC).", "r²SCAN+rVV10 single point (6 atoms, 864 k-points, spin-polarised): 66 s on 4 vCPUs (AMD EPYC).", "Together these used 25 vCPU-minutes."]}}